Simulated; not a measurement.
{"material": "RuAl(110) on NbO(110) (niobium monoxide structure)", "family": "metal films on ceramics with which they would react", "design": {"metal": "RuAl(110)", "substrate": "NbO(110)"}, "interface": "RuAl(110) on NbO(110) (niobium monoxide structure)", "metal_structure": "caesium chloride", "model": "A clean film on a clean face, at 0 K. It is strained to a common cell with at least six of its atoms to a layer, and never to a smaller one or a multiple of that, even where the two lattices match, so it usually meets the face at many different sites. The work of adhesion is the work to part them, or twice the metal's surface energy if that is less. The contact angle follows from it by the Young–Dupré equation.", "method": "r²SCAN+rVV10 with PAW at 450 eV, in the DFT code. The learned potential PET-MAD searched for the face's reconstruction and the film's placing, and DFT relaxed the lowest that it found, with the ceramic's lower half held and the film's outer layers rigid. There is no dipole correction. Each material's crystal and surface energy, and an insulator's band edges, were calculated once beforehand, and aren't among this design's timed runs.", "check_against_measurements": {"summary": "This method failed its check. On 45 pairs that would react, changes in the work of adhesion were 1.3 J/m² from those of liquid drops, mostly read at second hand, where 0.45 was allowed and predicting none gives 0.94. Under half of the large changes had the right sign. The drops' works were divided by 0.78, for temperature. A real drop lies on the products of its reaction, while this film lies on the unreacted crystal. The angle was not scored, and the height and any barrier are unchecked.", "properties": {}}, "warnings": ["The film is perfectly ordered, and none of its elements is let gather at a face. Its contact angle is only formal."], "caution": "Some of these results are doubtful; see the notes after them.", "work_of_adhesion_J_per_m2": 3.55, "work_to_part_J_per_m2": 3.55, "work_to_part_before_sides_relax_J_per_m2": 3.95, "work_to_part_by_PET_MAD_J_per_m2": 3.03, "given_back_as_sides_relax_J_per_m2": {"film": 0.29, "ceramic": 0.11}, "contact_angle_degrees": 72, "metal_surface_energy_J_per_m2": 2.7, "ceramic_surface_energy_mean_of_both_faces_J_per_m2": 2.82, "first_layer_above_highest_ceramic_atom_angstrom": 1.95, "first_layer_to_nearest_ceramic_atom": {"Al–Nb": {"least_angstrom": 2.66, "mean_angstrom": 2.95, "film_atoms": 6, "film_atoms_near_the_least": 5, "near_means_within_angstrom": 0.35}, "Al–O": {"least_angstrom": 1.85, "mean_angstrom": 2.91, "film_atoms": 6, "film_atoms_near_the_least": 1, "near_means_within_angstrom": 0.35}, "Ru–Nb": {"least_angstrom": 2.39, "mean_angstrom": 2.7, "film_atoms": 6, "film_atoms_near_the_least": 4, "near_means_within_angstrom": 0.35}, "Ru–O": {"least_angstrom": 2.1, "mean_angstrom": 2.91, "film_atoms": 6, "film_atoms_near_the_least": 2, "near_means_within_angstrom": 0.35}}, "in_the_top_angstrom_of_a_cell_of_the_bare_face": "1 Nb and 1 O", "area_angstrom2": 75.1, "film_principal_strains": [-0.0004, -0.0004], "angle_as_laid_between_film_shortest_in_plane_bond_and_face_shortest_repeat_degrees": 35.3, "k_mesh": [4, 3, 1], "crystals": ["NbO is indexed in Pm-3m, with a = 4.208 Å, as DFT relaxed it. It started from the Crystallography Open Database's entry 1010410, which PET-MAD relaxed first.", "RuAl is indexed in Pm-3m, with a = 2.977 Å, as DFT relaxed it. It started from the Crystallography Open Database's entry 1527371, which PET-MAD relaxed first."], "structure_relaxed_by_PET_MAD": {"cell_angstrom": [[-5.952, 4.208, 0.0], [-5.952, -8.417, 0.0], [0.0, 0.0, 26.733]], "elements": ["Nb", "Nb", "Nb", "Nb", "Nb", "Nb", "O", "O", "O", "O", "O", "O", "Nb", "Nb", "Nb", "O", "O", "O", "Nb", "Nb", "Nb", "Nb", "Nb", "Nb", "O", "O", "O", "O", "O", "O", "Nb", "Nb", "Nb", "O", "O", "O", "Nb", "Nb", "Nb", "Nb", "Nb", "Nb", "O", "O", "O", "O", "O", "O", "Nb", "Nb", "Nb", "O", "O", "O", "Al", "Al", "Al", "Al", "Al", "Al", "Ru", "Ru", "Ru", "Ru", "Ru", "Ru", "Al", "Al", "Al", "Al", "Al", "Al", "Ru", "Ru", "Ru", "Ru", "Ru", "Ru", "Al", "Al", "Al", "Al", "Al", "Al", "Ru", "Ru", "Ru", "Ru", "Ru", "Ru", "Al", "Al", "Al", "Al", "Al", "Al", "Ru", "Ru", "Ru", "Ru", "Ru", "Ru"], "positions_angstrom": [[-4.476, -6.314, 5.609], [-4.476, 2.104, 5.609], [-4.476, -2.105, 5.609], [-7.428, -2.103, 5.612], [-7.428, -6.312, 5.612], [-7.428, 2.105, 5.612], [-7.453, -4.209, 5.503], [-1.502, -0.0, 5.503], [-7.453, -0.0, 5.503], [-10.401, -4.209, 5.5], [-4.45, -0.001, 5.5], [-4.45, -4.209, 5.5], [-8.928, -4.21, 6.93], [-2.976, -0.001, 6.93], [-8.928, -0.001, 6.93], [-5.951, -2.105, 7.029], [-5.951, -6.314, 7.029], [-5.951, 2.103, 7.029], [-7.44, -2.104, 8.488], [-7.44, -6.313, 8.488], [-1.488, -2.104, 8.488], [-4.464, -6.313, 8.488], [-4.464, 2.104, 8.488], [-4.464, -2.104, 8.488], [-10.416, -4.208, 8.488], [-4.464, -0.0, 8.488], [-4.464, -4.208, 8.488], [-7.44, -4.208, 8.488], [-1.488, -0.0, 8.488], [-7.44, -0.0, 8.488], [-5.958, -4.223, 9.983], [0.006, 0.002, 9.985], [-5.95, -0.002, 9.991], [-8.938, -2.104, 9.956], [-2.97, 2.102, 9.956], [-2.979, -2.105, 9.997], [-10.409, -2.105, 11.542], [-4.415, 2.071, 11.525], [-4.448, -2.065, 11.611], [-7.493, -2.072, 11.52], [-7.45, -6.31, 11.538], [-1.503, -2.14, 11.602], [-7.381, -4.199, 11.496], [-1.418, -0.007, 11.451], [-7.441, 0.002, 11.461], [-10.482, -4.216, 11.508], [-4.465, 0.0, 11.474], [-4.54, -4.197, 11.457], [-8.927, -4.211, 12.861], [-2.873, -0.044, 12.895], [-9.022, 0.035, 12.887], [-6.018, -2.01, 12.788], [-5.954, -6.314, 12.844], [-5.892, 2.005, 12.792], [-4.177, 0.726, 15.103], [-6.903, -3.558, 14.98], [-2.99, -2.113, 14.947], [-10.977, -4.875, 14.976], [-5.969, -6.324, 14.712], [-7.753, -0.744, 15.106], [-6.587, 1.46, 14.699], [-9.349, -2.754, 14.765], [-5.346, -1.477, 14.702], [-1.635, 0.01, 14.956], [-8.535, -5.683, 14.758], [-4.336, -4.237, 14.947], [-5.965, -0.01, 16.987], [-8.941, -4.219, 16.979], [-4.965, -2.786, 17.018], [-6.967, 2.763, 17.022], [-7.975, -7.009, 17.063], [-9.91, -1.428, 17.063], [-4.509, 2.137, 17.044], [-7.421, -2.158, 17.047], [-3.492, -0.706, 17.041], [-11.418, -3.476, 16.977], [-6.464, -4.964, 16.973], [-8.439, 0.684, 17.041], [-3.981, 0.689, 19.128], [-6.957, -3.519, 19.128], [-2.989, -2.116, 19.128], [-10.925, -4.922, 19.128], [-5.965, -6.325, 19.128], [-7.949, -0.714, 19.128], [-6.461, 1.391, 19.128], [-9.437, -2.818, 19.128], [-5.469, -1.415, 19.128], [-1.501, -0.012, 19.128], [-8.445, -5.623, 19.128], [-4.477, -4.22, 19.128], [-5.965, -0.012, 21.233], [-8.941, -4.22, 21.233], [-4.973, -2.818, 21.233], [-6.957, 2.794, 21.233], [-7.949, -7.026, 21.233], [-9.933, -1.415, 21.233], [-4.477, 2.092, 21.233], [-7.453, -2.116, 21.233], [-3.485, -0.713, 21.233], [-11.421, -3.519, 21.233], [-6.461, -4.922, 21.233], [-8.445, 0.689, 21.233]]}, "structure_relaxed_by_DFT": {"cell_angstrom": [[-5.952, 4.208, 0.0], [-5.952, -8.417, 0.0], [0.0, 0.0, 26.733]], "elements": ["Nb", "Nb", "Nb", "Nb", "Nb", "Nb", "O", "O", "O", "O", "O", "O", "Nb", "Nb", "Nb", "O", "O", "O", "Nb", "Nb", "Nb", "Nb", "Nb", "Nb", "O", "O", "O", "O", "O", "O", "Nb", "Nb", "Nb", "O", "O", "O", "Nb", "Nb", "Nb", "Nb", "Nb", "Nb", "O", "O", "O", "O", "O", "O", "Nb", "Nb", "Nb", "O", "O", "O", "Al", "Al", "Al", "Al", "Al", "Al", "Ru", "Ru", "Ru", "Ru", "Ru", "Ru", "Al", "Al", "Al", "Al", "Al", "Al", "Ru", "Ru", "Ru", "Ru", "Ru", "Ru", "Al", "Al", "Al", "Al", "Al", "Al", "Ru", "Ru", "Ru", "Ru", "Ru", "Ru", "Al", "Al", "Al", "Al", "Al", "Al", "Ru", "Ru", "Ru", "Ru", "Ru", "Ru"], "positions_angstrom": [[-4.476, -6.314, 5.609], [-4.476, 2.104, 5.609], [-4.476, -2.105, 5.609], [-7.428, -2.103, 5.612], [-7.428, -6.312, 5.612], [-7.428, 2.105, 5.612], [-7.453, -4.209, 5.503], [-1.502, -0.0, 5.503], [-7.453, -0.0, 5.503], [-10.401, -4.209, 5.5], [-4.45, -0.001, 5.5], [-4.45, -4.209, 5.5], [-8.928, -4.21, 6.93], [-2.976, -0.001, 6.93], [-8.928, -0.001, 6.93], [-5.951, -2.105, 7.029], [-5.951, -6.314, 7.029], [-5.951, 2.103, 7.029], [-7.44, -2.104, 8.488], [-7.44, -6.313, 8.488], [-1.488, -2.104, 8.488], [-4.464, -6.313, 8.488], [-4.464, 2.104, 8.488], [-4.464, -2.104, 8.488], [-10.416, -4.208, 8.488], [-4.464, 0.0, 8.488], [-4.464, -4.208, 8.488], [-7.44, -4.208, 8.488], [-1.488, 0.0, 8.488], [-7.44, 0.0, 8.488], [-5.952, -4.194, 9.964], [-0.0, -0.021, 9.964], [-5.952, 0.003, 9.985], [-8.939, -2.101, 9.943], [-2.964, 2.098, 9.942], [-2.976, -2.104, 9.994], [-10.401, -2.1, 11.514], [-4.411, 2.075, 11.506], [-4.448, -2.074, 11.599], [-7.498, -2.077, 11.513], [-7.454, -6.317, 11.513], [-1.501, -2.135, 11.597], [-7.403, -4.204, 11.436], [-1.439, -0.006, 11.431], [-7.435, 0.004, 11.428], [-10.454, -4.214, 11.435], [-4.468, -0.006, 11.429], [-4.514, -4.203, 11.431], [-8.929, -4.213, 12.81], [-2.883, -0.001, 12.901], [-9.019, 0.002, 12.898], [-6.018, -2.032, 12.777], [-5.952, -6.316, 12.804], [-5.886, 2.027, 12.78], [-4.189, 0.719, 15.097], [-6.93, -3.558, 14.937], [-2.98, -2.112, 14.93], [-10.929, -4.878, 14.935], [-5.956, -6.323, 14.658], [-7.722, -0.737, 15.095], [-6.586, 1.462, 14.685], [-9.341, -2.706, 14.706], [-5.326, -1.479, 14.685], [-1.585, -0.016, 14.904], [-8.521, -5.732, 14.702], [-4.369, -4.215, 14.902], [-5.956, -0.01, 16.959], [-8.932, -4.218, 16.923], [-4.952, -2.774, 16.989], [-6.96, 2.753, 16.99], [-7.979, -7.008, 17.02], [-9.885, -1.429, 17.021], [-4.5, 2.147, 16.999], [-7.412, -2.166, 16.999], [-3.48, -0.711, 16.992], [-11.414, -3.466, 16.908], [-6.45, -4.971, 16.908], [-8.432, 0.691, 16.991], [-3.973, 0.691, 19.072], [-6.948, -3.517, 19.072], [-2.981, -2.114, 19.072], [-10.916, -4.92, 19.072], [-5.956, -6.323, 19.072], [-7.94, -0.712, 19.072], [-6.452, 1.393, 19.072], [-9.428, -2.816, 19.072], [-5.46, -1.413, 19.072], [-1.493, -0.01, 19.072], [-8.436, -5.621, 19.072], [-4.469, -4.218, 19.072], [-5.956, -0.01, 21.178], [-8.932, -4.218, 21.178], [-4.964, -2.816, 21.178], [-6.948, 2.796, 21.178], [-7.94, -7.024, 21.178], [-9.924, -1.413, 21.178], [-4.469, 2.094, 21.178], [-7.444, -2.114, 21.178], [-3.477, -0.711, 21.178], [-11.412, -3.517, 21.178], [-6.452, -4.92, 21.178], [-8.436, 0.691, 21.178]]}, "notes_on_the_results": {"known_limit": "There is no Hubbard U, and no spin unless the metal is a magnet, so the oxide's metal ions at the cut face may be poorly described. ", "warnings": ["By PET-MAD's energies of known phases, these two would react, by 0.26 eV an atom. This is their contact before any new phase has grown."]}, "run_times": ["search of a film's placings with PET-MAD (102 atoms): 60 s on 16 vCPUs (AMD EPYC).", "r²SCAN+rVV10 relaxation of a slab, 5 runs (48 to 102 atoms): 44 to 440 s each on 16 vCPUs (AMD EPYC)."]}